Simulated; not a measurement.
{"formula": "HfCuSiAs", "space_group": "P4/nmm", "property": "core-level shift in X-ray photoemission", "of": {"line": "Hf 4f", "reference": "hafnium, in space group 194"}, "method": {"name": "r²SCAN without spin–orbit coupling, with a core electron lifted to the Fermi level on one atom in a supercell of 64 atoms, and the valence electrons relaxed (ΔSCF). Our own script subtracts the reference crystal's result", "program": "VASP 6.6.1", "known_error": "In our tests on 43 lines of metals it missed the measured shifts by 0.3 eV on average, and Pd's and Pt's in intermetallics were about 0.6 too high."}, "notes": ["A positive shift is a higher binding energy than the reference's. The initial-state part is from the level's depth in the ground state, and the screening part is positive where the hole is screened less well than in the reference. Satellites, vibrations and surfaces are left out.", "The level's depth is from the crystal's own cell, and the screening part from two runs of the supercell with the same settings, with the hole and without. There the hole's atom is a species of its own, and the others may have softer PAW files.", "The reference was calculated at its measured structure."], "structure": {"origin_choice": 2, "cell": {"a": 3.622, "c": 9.675}, "sites": [["Hf", "2c", 0.25, 0.25, 0.2813], ["Cu", "2a", 0.75, 0.25, 0], ["Si", "2b", 0.75, 0.25, 0.5], ["As", "2c", 0.25, 0.25, 0.8211]], "relaxed_in": "r²SCAN", "starting_structure": "a calculated one from the Materials Project"}, "values": {"binding_energy_from_the_fermi_level_eV": 14.83, "binding_energy_shift_eV": 0.63, "initial_state_part_eV": 0.51, "screening_part_eV": 0.12, "counted_from": "the Fermi level", "reference_counted_from": "the Fermi level"}, "ground_state": {"method": "r²SCAN", "program": "our DFT code", "energy_above_hull_meV_per_atom": 12, "magnetic_order": "none"}, "run_times": {"this_property": ["VASP, r²SCAN ground state with its core levels, 2 runs: 29 s (2 atoms, 5,733 k-points) and 1.9 min (8 atoms, 726 k-points) on 16 vCPUs (AMD EPYC).", "VASP, r²SCAN ΔSCF core-level binding energy from a ground state and a core-hole run, 2 runs: 8.0 min (36 atoms, 48 k-points) and 16 min (64 atoms, 3×3×3 k-mesh) on 16 vCPUs (AMD EPYC).", "Together these used 6.9 vCPU-hours.", "Its runs, timed or not, include those on its reference."]}}